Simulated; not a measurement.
{"formula": "RhCu3", "space_group": "Cmmm", "property": "magnetic ground state among collinear orders", "method": {"name": "r²SCAN", "program": "dft", "known_error": "On metals with no moment on V to Ni or in an f shell in our tests, it told rightly whether a magnet has a net moment or is an antiferromagnet in 4 of 7, gave moments to 7 of 18 that have no magnetic order, and made weak magnets' moments several times too large. Its competing phases and elements may have used any of our builds. Put on one zero, their energies agreed within 0.13 meV per atom in nine of ten, but about one magnetic run in fifty ended in another state."}, "notes": ["The moments are spins alone, and a site's is that within a sphere whose radius is about 0.4 of its atom's shortest bond."], "caution": "Some of these results are doubtful; see the notes after them.", "values": {"magnetic_order": "antiferromagnetic", "kind_of_order_is_decided_in_this_method": false, "net_moment_μB_per_formula_unit": 0.0, "site_moments_μB": {"Rh": [0.2, -0.2]}, "list_of_orders": [{"order": "the ground state's order (spins opposed in all of the Rh–Rh pairs at 4.42 Å)", "energy_meV_per_magnetic_atom": -1.5}, {"order": "no moments", "energy_meV_per_magnetic_atom": 0}]}, "structure": {"cell": {"a": 5.234, "b": 7.15, "c": 2.603}, "sites": [["Rh", "2a", 0, 0, 0], ["Cu", "2b", 0.5, 0, 0], ["Cu", "4f", 0.25, 0.25, 0.5]], "relaxed_in": "r²SCAN", "starting_structure": "a calculated one from the Alexandria database"}, "ground_state": {"method": "r²SCAN", "program": "dft", "energy_above_hull_meV_per_atom": 31}, "notes_on_the_results": {"notes": ["By their coarse meshes of k-points, the list's energies can be several meV off.", "Another structure of this formula, one from Alexandria in space group Pnma, lies 21 meV per atom below the crystal.", "The magnetic order is undecided, since the lowest states are too close to rank with confidence. The values are for one of them. Spins are parallel out to 2.60 Å, and opposed in all of the Rh–Rh pairs at 4.43 Å and in all at 5.14 Å. The spins form alternating (010) layers, 3.6 Å apart. Only some starts reach its moments, and DFT often gives such a metal moments that the real one lacks, so this one's may not be real.", "This is the lowest state found from eight collinear starts. The list's distances and energies, per Rh, are from rougher runs with fewer k-points, on the structure relaxed from parallel spins. With the two compared states relaxed and with the full k-points, this state lies 0.9 meV per Rh below the state without moments."]}}